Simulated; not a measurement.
{"formula": "BaAu4In2", "space_group": "I4/mcm", "property": "band gap", "method": {"name": "HSE06, without phonons or spin–orbit coupling", "program": "dft", "known_error": "In our tests HSE06 closed several narrow gaps, of up to 0.3 eV, and an optical one of 0.75 eV. A zero can also be false where the real crystal has a lower symmetry."}, "structure": {"cell": {"a": 8.817, "c": 8.456}, "sites": [["Ba", "4a", 0, 0, 0.25], ["Au", "16l", 0.149, 0.649, 0.1647], ["In", "8h", 0.3542, 0.8542, 0]], "relaxed_in": "r²SCAN", "starting_structure": "a calculated one from the Alexandria database"}, "values": {"band_gap_eV": 0.0, "band_gap_with_spin_orbit_eV": null}, "ground_state": {"method": "r²SCAN", "program": "dft", "energy_above_hull_meV_per_atom": 47, "band_gap_eV": 0.0, "band_gap_with_spin_orbit_eV": 0.0, "magnetic_order": "none"}, "notes_on_the_results": {"notes": ["HSE06 with spin–orbit coupling wasn't run, since so plain a metal would have no gap with it either."]}, "run_times": {"this_property": ["HSE06 single point with band energies (14 atoms, 45 k-points, bands at 10 k-points): 53 s on 16 vCPUs (Intel Xeon)."]}}